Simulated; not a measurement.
{"step": "cyclo[C(CH2)CHCHCHCH]* + O* → cyclo[C(CH)CHCHCHCH]* + OH*", "face": "Rh(111)", "about": "Part of a network of reactions for the thermal atomic layer deposition of Rh on itself. The slab was cut from the crystal at rev-vdW-DF2's lattice (a = 3.811 Å), and is 6.6 Å thick, with its lowest 50% of atoms held. In rev-vdW-DF2's tests of this slab with Cl, CO and an adatom, a finer k-mesh than the energies' moved an energy of adsorption by up to 0.01 eV (0.6%), a wider cell (where the site was the same) by 0.04 eV (2.1%), and more held layers by 0.06 eV (3.0%), where the percentages are of those energies' mean size. The clean slab has no moment in rev-vdW-DF2, but r²SCAN+rVV10 has a magnetic state that is 3 meV an atom lower, which isn't used.", "method": "Plane-wave PAW DFT in our DFT code. rev-vdW-DF2 made the structures and vibrations, from starts that learned potentials proposed, and r²SCAN+rVV10, optB88-vdW and RPBE are single points on those structures. optB88-vdW is close kin to rev-vdW-DF2, so their agreement shows little, and RPBE has no dispersion, so it binds large fragments too weakly. A star marks what is adsorbed. Each fragment is alone in its cell on a clean face, where a film that grows is crowded and rough. Energies are electronic, with no zero-point energy unless they say so. The slab is Rh64, with its lowest 32 atoms held, in a cell of 1.01 nm² by 22.5 Å, with a dipole correction. Its k-mesh is 2×2 shifted for structures and 3×3 shifted for energies, which are extrapolated from a Gaussian smearing of 0.2 eV. Each energy had a search for lower electronic states. rev-vdW-DF2's also tested for a magnet, and the other methods have spin only where it found one. Wavenumbers are with the slab held still, so by the reduced mass the stretch of a bond to one of its atoms is too low, by up to about half where that atom is much the lighter. Reactants and products are each at their lowest found, and apart, from runs that aren't among those timed here. Atoms count as bonded within 1.22 times the sum of their covalent radii plus 0.1 Å, and hollows of different stacking aren't told apart.", "search": "The learned potential PET-MAD began 18 scans and 40 guesses with the bonds half made, and refined the lowest, which it also tried at 24 other places. Another learned potential climbed from 32 copies of the lowest tops. DFT tried 4 of the lowest paths, and a lower one may exist. Moves between sites and conformers are taken to be faster than the step. One calculator jumped between all these structures, which is the likely cause of any warning on its trajectory's energy.", "known_errors": ["Against 15 barriers of small molecules on Ru, Rh, Ir and NiAl, derived from measurements (three are those of functionals that match molecular beams, one of them RPBE), the mean absolute error was 0.41 eV (46% of the mean size) in rev-vdW-DF2, 0.50 (55%) in r²SCAN+rVV10, 0.35 (39%) in optB88-vdW and 0.16 (18%) in RPBE. On average rev-vdW-DF2 put the 7 from the gas 0.56 eV (77%) too low, the 5 splittings on the surface 0.29 eV (31%) too low and the 3 recombinations 0.28 eV (22%) too high. In rev-vdW-DF2, 29 differences between them of over 0.2 eV (0.87 on average) were 58% off, and 86% had the right sign. So rev-vdW-DF2 missed our pass mark (0.2 eV and 25%, with differences under 50% off and 85% right in sign). RPBE met it. Trends between faces are barely tested. No measured case had a halogen, a precursor or a large ligand, or was on Mo or a silicide.", "A random 162 steps were searched again on PET-MAD alone, about three times as hard and from another seed. In rev-vdW-DF2 its top was over 0.1 eV lower (about 14% of a typical barrier) in 24, and that much higher in 11. Only 10 of the lower ones were converged saddles that lead to the products, and those were at most 0.5 eV lower.", "As a test of the program alone, VASP made r²SCAN+rVV10 single points on the same structures for 1099 steps of smaller fragments without spin. Its barriers differed from our DFT code's by a mean 0.004 eV (0.6% of their mean size), and by at most 0.03."], "outcome": "The top is a saddle that was converged on DFT's forces, with a negative curvature along its mode. DFT relaxations from its two sides gave the structures before and after it. Those could stop at 0.05 eV/Å, so either may be a shelf and no true minimum.", "top_above_the_reactants_eV": {"rev-vdW-DF2": 1.66, "r²SCAN+rVV10": 1.77, "optB88-vdW": 1.71, "RPBE": 1.72, "range": "0.11 eV, 6% of their mean size (0.11 eV without RPBE)"}, "reaction_energy_eV": {"rev-vdW-DF2": 0.76, "r²SCAN+rVV10": 0.73, "optB88-vdW": 0.85, "RPBE": 0.88, "range": "0.15 eV, 19% of their mean size (0.12 eV without RPBE)", "signs": "agree"}, "rates": {"about": "By transition-state theory, at kT/h over the highest in free energy of the top and the two sides, with no tunnelling, diffusion or count of equivalent paths. Where two fragments meet, a constant is per site, and is to be multiplied by both coverages. The adsorbate's atoms vibrate harmonically on a rigid slab, with imaginary modes and those under 50 cm⁻¹ raised to that, which understates the entropy of what is loosely bound.", "°C": [200, 300, 400], "forward": {"rev-vdW-DF2_zero_point_change_to_the_top_eV": -0.18, "rev-vdW-DF2_prefactor_over_the_top_at_300_°C_per_s": "7.6e+12", "log10_rate_constant_per_s": {"rev-vdW-DF2": [-3.0, -0.2, 1.8], "r²SCAN+rVV10": [-4.1, -1.1, 1.0], "optB88-vdW": [-3.5, -0.6, 1.5], "RPBE": [-3.6, -0.7, 1.4], "range": [1.1, 0.9, 0.8], "range_without_RPBE": [1.1, 0.9, 0.8]}}, "backward": {"rev-vdW-DF2_zero_point_change_to_the_top_eV": -0.11, "rev-vdW-DF2_prefactor_over_the_top_at_300_°C_per_s": "5.5e+12", "log10_rate_constant_per_s": {"rev-vdW-DF2": [4.3, 5.8, 6.8], "r²SCAN+rVV10": [2.8, 4.5, 5.8], "optB88-vdW": [4.8, 6.2, 7.1], "RPBE": [5.0, 6.4, 7.3], "range": [2.2, 1.9, 1.5], "range_without_RPBE": [2.0, 1.7, 1.3]}}}, "in_rev-vdW-DF2": {"apart": {"cyclo[C(CH2)CHCHCHCH]*": "C to 1 Rh (×5)", "O*": "O to 3 Rh", "cyclo[C(CH)CHCHCHCH]*": "C to 2 Rh; C to 1 Rh (×5)", "OH*": "O to 3 Rh"}, "along_the_path": {"before": {"eV_against_the_top_on_the_structures_mesh": -1.64, "parting_C1–H3_Å": 1.1, "forming_H3–O13_Å": 2.68, "bonded": "C to 1 Rh (×5); O to 3 Rh"}, "top": {"eV_against_the_top_on_the_structures_mesh": 0.0, "parting_C1–H3_Å": 1.52, "forming_H3–O13_Å": 1.15, "bonded": "C to 1 Rh (×5); O to 2 Rh"}, "after": {"eV_against_the_top_on_the_structures_mesh": -0.72, "parting_C1–H3_Å": 2.82, "forming_H3–O13_Å": 0.98, "bonded": "C to 2 Rh; C to 1 Rh (×5); O to 2 Rh"}}, "at_the_top": {"bonds_to_the_slab_Å": {"C1–Rh(s)": [2.01], "C5–Rh(s)": [2.12], "C7–Rh(s)": [2.23], "C9–Rh(s)": [2.24], "C11–Rh(s)": [2.1], "O13–Rh(s)": [2.05, 2.06]}, "own_bonds_Å": {"C1–C4": 1.44, "C4–C5": 1.47, "C5–C7": 1.48, "C7–C9": 1.43, "C4–C11": 1.47, "C9–C11": 1.48, "H3–O13": 1.15}, "bader_charge_e": -0.79, "bader_charges_e": {"C1": -0.27, "C4": -0.06, "C5": -0.1, "C7": -0.09, "C9": -0.09, "C11": -0.09, "O13": -0.88}, "work_function_eV": {"clean": 5.43, "with_it": 4.7}, "d_band_centre_of_the_bonded_atoms_when_clean_eV": -1.77, "largest_move_of_a_slab_atom_Å": 0.22, "wavenumbers_cm-1": "1112i 103 124 141 270 308 327 366 378 459 496 547 580 614 636 718 749 765 772 811 871 874 943 960 997 1031 1141 1163 1171 1235 1248 1292 1322 1357 2972 3059 3060 3084 3096", "structure_Å": "C1 0.00 0.00 2.06; H2 -0.81 -0.49 2.61; H3 1.27 -0.83 2.01; C4 0.06 1.44 2.09; C5 -1.10 2.35 2.14; H6 -2.04 2.04 2.60; C7 -0.59 3.73 2.24; H8 -1.17 4.54 2.68; C9 0.84 3.68 2.21; H10 1.49 4.45 2.63; C11 1.27 2.27 2.09; H12 2.19 1.91 2.55; O13 2.17 -1.44 1.64; Rh(s) -0.01 -0.24 0.06; Rh(s) -1.34 2.08 0.05; Rh(s) 0.09 4.37 0.22; Rh(s) 1.47 2.06 0.01; Rh(s) 1.44 -2.59 0.10; Rh(s) 2.82 -0.32 0.05"}}, "run_times": ["a search for a fragment's poses with the learned potential PET-MAD (76 atoms): 724 s on 16 vCPUs (Intel Xeon).", "a search for a step's saddles with the learned potential PET-MAD (77 atoms): 1,473 s on 16 vCPUs (AMD EPYC).", "rev-vdW-DF2 search for a saddle and its ends in our DFT code, with the learned potential PET-MAD choosing the steps, 2 runs (77 atoms): 607 to 657 s each on 16 vCPUs (AMD EPYC, Intel Xeon).", "rev-vdW-DF2 relaxation of a slab in our DFT code (64 atoms): 27 s on 16 vCPUs (AMD EPYC).", "rev-vdW-DF2 single point on a slab in our DFT code, with a search for lower electronic states, 3 runs (64 to 77 atoms): 21 to 254 s each on 16 vCPUs (AMD EPYC).", "r²SCAN+rVV10 single point on a slab in our DFT code, with a search for lower electronic states, 2 runs (64 to 77 atoms): 103 to 188 s each on 16 vCPUs (AMD EPYC).", "optB88-vdW single point on a slab in our DFT code, with a search for lower electronic states, 2 runs (64 to 77 atoms): 43 to 64 s each on 16 vCPUs (AMD EPYC).", "RPBE single point on a slab in our DFT code, with a search for lower electronic states, 2 runs (64 to 77 atoms): 26 to 59 s each on 16 vCPUs (AMD EPYC).", "searches for saddles and their ends with a learned potential, and not DFT (77 atoms): 12 s on one shared H100.", "rev-vdW-DF2 force constants of an adsorbate by finite differences in our DFT code, 3 runs (77 atoms): 385 to 2,237 s each on 16 vCPUs (AMD EPYC, Intel Xeon)."]}